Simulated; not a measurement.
{"formula": "MgZn3O4", "space_group": "Pmn2_1", "property": "point defect", "of": {"defect": "interstitial Mg"}, "method": {"name": "HSE06 supercell at one k-point, with the atoms held where r²SCAN left them after a search in PBEsol, and corrected for its size", "program": "VASP 6.6.1, with our DFT code for the band gap and the permittivities, and pydefect 0.10.1 for the correction", "known_error": "This sort of defect wasn't checked systematically, but donors' levels deeper than 0.1 eV were 0.3 eV from measured ones on average, and anion vacancies' 0.5 eV."}, "notes": ["Charges from +2 to 0 were calculated, in a supercell of 64 atoms whose images lie 10.0 Å apart. There, at one mean-value k-point, away from Γ, VASP relaxed six defect structures with PBEsol, and then, with r²SCAN, the best at each charge that the defect held. A relaxation stops, often at its first step in the second functional, once it is predicted to gain under 4 meV more in the first or 8 meV in the second, and that gain is counted. One that runs out of steps may have up to 50 meV left. The size correction (after Kumagai and Oba) uses a static permittivity of 7.6 to 8.5 by axis.", "Only its likeliest places were calculated, so a lower one may have been missed. Only the nearest neighbours are listed, so longer bonds may be left out.", "The remaining notes are on the crystal's structure and ground state.", "The gap of an oxide of Zn, Cd, In or tetravalent Sn in r²SCAN is often half the real one."], "caution": "Some of these results are doubtful; see the notes after them.", "values": {"host_band_gap_eV": 3.2, "stable_charges": [2, 1, 0], "further_charges_may_be_stable": true, "transition_levels": [{"charges": "+2/+1", "above_valence_band_eV": 2.97, "below_conduction_band_eV": 0.23, "kind": "shallow donor"}, {"charges": "+1/0", "above_valence_band_eV": 3.15, "below_conduction_band_eV": 0.06, "kind": "shallow donor"}]}, "structure": {"cell": {"a": 6.486, "b": 5.617, "c": 5.187}, "sites": [["Mg", "2a", 0, 0.1659, 0], ["Zn", "2a", 0, 0.8307, 0.4997], ["Zn", "4b", 0.2499, 0.3342, 0.5], ["O", "2a", 0, 0.1657, 0.6195], ["O", "2a", 0, 0.8339, 0.1175], ["O", "4b", 0.2487, 0.3326, 0.1178]], "relaxed_in": "r²SCAN", "starting_structure": "a calculated one from the Alexandria database"}, "ground_state": {"method": "r²SCAN", "program": "our DFT code", "energy_above_hull_meV_per_atom": 24, "magnetic_order": "none"}, "notes_on_the_results": {"notes": ["VASP then ran HSE06 on two of the defect's structures and on the perfect cell, with the atoms held. Those are the states that were stable in r²SCAN or might become so, and the hybrid hasn't tested any other charge. The valence-band top is the perfect cell's highest level, moved by r²SCAN's step from its k-point to the true top, and the gap of 3.2 eV is HSE06's by our DFT code.", "As the Fermi level rises through the gap, the defect's charge goes from +2 to +1, then 0. (+2/+1) is shallow: no deeper state of its electron was found, and a hydrogen-like model with a calculated band mass of 0.27 free-electron masses binds it by roughly 0.23 eV. (+1/0) is shallow: no deeper state of its electron was found, and a hydrogen-like model with a calculated band mass of 0.27 free-electron masses binds it by roughly 0.058 eV. No negative state was found to be stable in the gap.", "Counting from the valence-band top, the study from r²SCAN's energies, in the same gap, has (+2/+1) shallow, about 0.23 eV from the conduction-band bottom by a hydrogen-like model; (+1/0) shallow, about 0.058 eV from the conduction-band bottom by a hydrogen-like model.", "At a charge of +2, it has 6 O at 2.03 to 2.24 Å, 2 Zn at 2.43 Å and 1 Mg at 2.48 Å.", "In HSE06 some of the charge is in a band at a charge of +1, so that state is left out.", "No run was made at a negative charge, since the search stops where PBEsol shows no level of the defect's own for more electrons, so such a state isn't ruled out.", "These further numbers aren't settled. A state at a charge of +1 isn't counted, since some of the charge is in a band. If it is counted, then by HSE06's own states, at +2 and +1, (+2/+1) lies 0.16 eV below the conduction-band bottom. The energy of so spread an electron depends on the cell. At its one k-point, the perfect crystal's lowest empty level lies 0.85 eV above the conduction-band bottom, and the electron gains up to 0.17 eV by exchange with itself.", "A shallow level's depth isn't the hybrid's own, since the model takes its mass and permittivity from the study in r²SCAN. HSE06 often makes so wide a gap too narrow, by a few tenths of an eV or, in the widest, by over 2 eV, so levels may lie further from one edge or both than is given, and one just inside the true gap may be missed."]}, "run_times": {"this_property": ["Our DFT code, r²SCAN single point (16 atoms, 48 k-points): 11 s on 4 vCPUs (AMD EPYC).", "Our DFT code, HSE06 single point with band energies (16 atoms, 54 k-points, bands at 1 k-point): 48 s on 16 vCPUs (AMD EPYC).", "Our DFT code, r²SCAN single point with band energies (16 atoms, 108 k-points, bands at 4 k-points): 14 s on 4 vCPUs (AMD EPYC).", "Our DFT code, r²SCAN DFPT Γ-point phonons, permittivity and Born charges with their ground state (16 atoms, 96 k-points, further k-points of its own for the field's response): 77 s on 16 vCPUs (AMD EPYC).", "pydefect, finite-size charge corrections, 7 runs: 2 to 3 s each on 4 vCPUs, summing to 16 s.", "Its runs, timed or not, include those on the perfect crystal, and the semilocal search for the defect's structures."]}}